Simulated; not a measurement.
{"formula": "Mg2In2Se5", "space_group": "P-3m1", "property": "point defect", "of": {"defect": "Li on Mg's site"}, "method": {"name": "HSE06 supercell at one k-point, with the atoms held where r²SCAN+rVV10 left them after a search in PBEsol, and corrected for its size", "program": "VASP 6.6.1, with our DFT code for the band gap and the permittivities, and pydefect 0.10.1 for the correction", "known_error": "Only two deep acceptors' levels were checked, which were 0.06 and 0.13 eV deeper than measured; it binds localised holes less deeply than our study in r²SCAN, by up to 2 eV in the widest gaps."}, "notes": ["Charges from +1 to −1 were calculated, in a supercell of 63 atoms whose images lie 10.6 Å apart. There, at one mean-value k-point, away from Γ, VASP relaxed ten defect structures with PBEsol, and then, with r²SCAN+rVV10, the best at each charge that the defect held. A relaxation stops, often at its first step in the second functional, once it is predicted to gain under 4 meV more in the first or 8 meV in the second, and that gain is counted. One that runs out of steps may have up to 50 meV left. The size correction (after Kumagai and Oba) uses a static permittivity of 9.0 to 13.5 by axis.", "This Li has no valence electron left to give once the defect's charge is −1, so at +1 the further holes are on the host's atoms. Only the nearest neighbours are listed, so longer bonds may be left out."], "caution": "Some of these results are doubtful; see the notes after them.", "values": {"host_band_gap_eV": 1.45, "stable_charges": null, "transition_levels": [{"charges": "+1/-1", "above_valence_band_eV": null, "below_conduction_band_eV": null}]}, "structure": {"cell": {"a": 4.021, "c": 16.431}, "sites": [["Mg", "2d", "1/3", "2/3", 0.0957], ["In", "2d", "1/3", "2/3", 0.6714], ["Se", "1a", 0, 0, 0], ["Se", "2d", "1/3", "2/3", 0.404], ["Se", "2d", "1/3", "2/3", 0.8233]], "relaxed_in": "r²SCAN+rVV10", "starting_structure": "a calculated one, made by putting other elements into a structure from the Materials Project or the Crystallography Open Database and relaxing it with the learned potential PET-OMat"}, "ground_state": {"method": "r²SCAN+rVV10", "program": "our DFT code", "energy_above_hull_meV_per_atom": 11, "magnetic_order": "none"}, "notes_on_the_results": {"notes": ["VASP then ran HSE06 on four of the defect's structures and on the perfect cell, with the atoms held. Those are the states that were stable in r²SCAN or might become so, and the hybrid hasn't tested any other charge. The valence-band top is the perfect cell's highest level, moved by r²SCAN's step from its k-point to the true top, and the gap of 1.4 eV is HSE06's by our DFT code.", "As the Fermi level rises through the gap, the defect's charge seems to go from +1 to −1. (+1/−1) isn't settled: at a charge of 0, the study in r²SCAN, with self-interaction taken out, traps its hole, and the hybrid binds it less than that study does, and by under 0.6 eV if at all, on a structure from that study. Whatever that state's energy, the charges +1 and −1 cross 0.39 eV above the valence-band top and 1.06 eV below the conduction-band bottom, so the acceptor level is at least that deep. The charge of +1 may not be stable at all, since the state at a charge of 0 may lie lower.", "Counting from the valence-band top, the study from r²SCAN+rVV10's energies, in the same gap, has (+1/0) unsettled at 0.05 eV; (0/−1) at 0.50 eV. That study's energy at a charge of 0 isn't plain r²SCAN's, whose self-interaction tends to spread a carrier. The trapped hole's energy is taken from its orbital, as calculated in the same structure without that carrier.", "At a charge of −1, it has 6 Se at 2.63 to 2.87 Å, where Mg had 6 Se at 2.68 to 2.80 Å. At a charge of +1, it has 6 Se at 2.60 to 2.92 Å, where Mg had 6 Se at 2.68 to 2.80 Å, and lies 0.5 Å off the site, and 2 Se atoms have moved 0.8 to 0.9 Å off their sites, and two Se have formed a bond of 2.42 Å.", "With self-interaction taken out, the study in r²SCAN traps a hole 0.50 eV from the valence-band top, at a charge of 0. Methods can differ by half an eV or more on such a carrier, even on one structure.", "These further numbers aren't settled. A state at a charge of 0 isn't counted, since a carrier is bound less than in r²SCAN with its self-interaction taken out. If it is counted, then by HSE06's own states, at +1, 0 and −1, the metastable (0/−1) lies 0.27 eV above the valence-band top.", "The remaining notes are on the crystal's structure and ground state.", "At its size, the gap in r²SCAN+rVV10 is typically 20 to 40% too narrow, by our tests, and can be under half the real one."]}, "run_times": {"this_property": ["Our DFT code, r²SCAN single point, 2 runs (9 atoms): 5 s (72 k-points) and 7 s (225 k-points) on 4 vCPUs.", "Our DFT code, r²SCAN single point with band energies, 2 runs (9 atoms, 72 k-points): 6 s (bands at 4 k-points) and 10 s (bands at 59 k-points) on 4 vCPUs.", "Our DFT code, HSE06 single point (9 atoms, 98 k-points): 62 s on 16 vCPUs (Intel Xeon).", "Our DFT code, r²SCAN single point with band energies (9 atoms, 98 k-points, bands at 4 k-points): 7 s on 4 vCPUs (Intel Xeon 6975P-C).", "Our DFT code, r²SCAN DFPT Γ-point phonons, permittivity and Born charges with their ground state (9 atoms, 144 k-points, 288-point k-mesh for the density and further k-points of its own for the field's response): 3.3 min on 4 vCPUs (AMD EPYC 9R45).", "pydefect, finite-size charge corrections, 18 runs: 2 to 5 s each on 4 vCPUs, summing to 46 s.", "Its runs, timed or not, include those on the perfect crystal, and the semilocal search for the defect's structures."]}}